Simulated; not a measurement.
{"formula": "Li3YBr6", "space_group": "C2/c", "property": "effective masses", "method": {"name": "r²SCAN+rVV10 without spin–orbit coupling or phonons, as the bare bands' conductivity masses, averaged over each edge's carriers at 300 K", "program": "The DFT code and BoltzTraP2 26.3.1", "known_error": "In our tests against HSE06 with spin–orbit coupling, r²SCAN's mean masses were 8% off for the electrons of 12 semiconductors and 13% off for the holes of nine, which were mostly too light."}, "notes": ["A carrier's mass is the harmonic mean over directions.", "The distance to the next band is the least at one k-point, among the states within 0.1 eV of the edge.", "Coordinates of k are in the reciprocal axes of the conventional cell.", "The remaining notes are on the crystal's structure and ground state.", "The gap of a halide in r²SCAN+rVV10 is typically 25 to 35% too narrow, by our tests."], "structure": {"cell": {"a": 6.801, "b": 11.792, "c": 12.915, "beta": 99.99}, "sites": [["Li", "4e", 0, 0.5843, 0.25], ["Li", "8f", 0.2428, 0.4194, 0.5], ["Y", "4c", 0.25, 0.25, 0], ["Br", "8f", 0.1214, 0.4192, 0.1238], ["Br", "8f", 0.1285, 0.2558, 0.6233], ["Br", "8f", 0.1304, 0.0783, 0.1233]], "relaxed_in": "r²SCAN+rVV10", "starting_structure": "a calculated one from the Materials Project"}, "values": {"electron_mass_mₑ": 1.5, "electron_masses_by_direction_mₑ": {"along a": 1.3, "along b": 1.5, "normal to the ab plane": 1.6}, "electron_density_of_states_mass_mₑ": 2.8, "effective_density_of_conduction_states_at_300_K_per_cm3": 1.2e+20, "conduction_bottom_at": "zone-boundary point k = (0.5, 0.5, −0.5)", "distance_to_the_next_conduction_band_eV": 0.06, "hole_mass_mₑ": 2.0, "hole_masses_by_direction_mₑ": {"at 2° from the normal to the ab plane": 1.0, "at 2° from a": 3.8, "along b": 4.1}, "hole_density_of_states_mass_mₑ": 3.1, "effective_density_of_valence_states_at_300_K_per_cm3": 1.4e+20, "valence_top_at": "Γ", "distance_to_the_next_valence_band_eV": 0.0}, "ground_state": {"method": "r²SCAN+rVV10", "program": "dft", "energy_above_hull_meV_per_atom": 5, "magnetic_order": "none"}, "run_times": {"this_property": ["r²SCAN+rVV10 single point with band energies, 6 runs (20 atoms, 24 k-points): from 7 s (bands at 26 k-points) to 53 s (bands at 320 k-points) on 16 vCPUs (Intel Xeon), summing to 3.1 min.", "BoltzTraP2, band interpolation and Boltzmann transport (20 atoms, 15 bands, 535 irreducible k-points): 21 s on 4 vCPUs (AMD EPYC).", "Together these used 50 vCPU-minutes."]}}